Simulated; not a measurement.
{"formula": "C9H4Cl3IO", "space_group": "P-1", "property": "relaxed structure and formation energy", "method": {"name": "r²SCAN+rVV10", "program": "dft", "known_error": "On molecular and organic crystals with hydrogen in our tests, none with a Hubbard U, it put 14 formation energies 0.1 eV per atom below their measured enthalpies, and made volumes 5% too small, on average. Its competing phases and elements may have used any of our builds. Put on one zero, their energies agreed within 0.13 meV per atom in nine of ten, but about one magnetic run in fifty ended in another state."}, "notes": ["A learned potential took the relaxation's first steps, and DFT finished it. No distortion of lower symmetry was looked for, except any that an order of spins or orbitals brings, so the crystal may be unstable against one.", "The values with spin–orbit coupling rest on a further run, with no atom moved. All the others leave it out.", "The hull is built from a list of measured and predicted phases of these elements, in the same method. Most of those were relaxed by a learned potential and then loosely by DFT, which in a few left the potential's cell as it was.", "The formation energy leaves out zero-point energy, which matters with so much hydrogen.", "The cohesive energy is relative to free atoms, and not to free molecules.", "An organic compound can lie far above the hull and still keep, since its bonds change only over high barriers.", "The groups are judged by their atoms' distances, and leave out bonds to metals.", "A label such as C1 counts that element's sites, in the structure's order.", "The formation energy is relative to graphite, H₂ molecules, O₂ molecules, solid I₂ and Cl₂ molecules.", "Our list of phases has no other structure of this formula, so none was compared.", "In a crystal of molecules, the gap in r²SCAN+rVV10 was typically 35 to 45% narrower than by G₀W₀ in our tests."], "structure": {"cell": {"a": 4.153, "b": 10.293, "c": 13.052, "alpha": 107.63, "beta": 94.73, "gamma": 88.5}, "sites": [["C", "2i", 0.0041, 0.4173, 0.2301], ["C", "2i", 0.0432, 0.8131, 0.7627], ["C", "2i", 0.1005, 0.674, 0.72], ["C", "2i", 0.1099, 0.1392, 0.1422], ["C", "2i", 0.163, 0.3707, 0.136], ["C", "2i", 0.1999, 0.5952, 0.1198], ["C", "2i", 0.2082, 0.2299, 0.0917], ["C", "2i", 0.3787, 0.6674, 0.2203], ["C", "2i", 0.4742, 0.2739, 0.695], ["H", "2i", 0.0606, 0.3919, 0.8731], ["H", "2i", 0.0373, 0.4752, 0.7331], ["H", "2i", 0.1486, 0.031, 0.1071], ["H", "2i", 0.2633, 0.6331, 0.0546], ["O", "2i", 0.2774, 0.4519, 0.0829], ["I", "2i", 0.2424, 0.1877, 0.5526], ["Cl", "2i", 0.1603, 0.929, 0.7009], ["Cl", "2i", 0.2954, 0.6107, 0.6037], ["Cl", "2i", 0.3752, 0.1683, 0.969]], "relaxed_in": "r²SCAN+rVV10", "before_relaxation": {"source": "a measured one from the Crystallography Open Database", "space_group": "P-1", "cell": {"a": 4.266, "b": 10.494, "c": 13.381, "alpha": 108.23, "beta": 93.89, "gamma": 90.29}, "sites": [["C", "2i", 0.0082, 0.4119, 0.2307], ["C", "2i", 0.0329, 0.8139, 0.764], ["C", "2i", 0.0894, 0.6795, 0.7215], ["C", "2i", 0.1183, 0.1417, 0.1437], ["C", "2i", 0.1634, 0.3685, 0.1386], ["C", "2i", 0.2019, 0.5891, 0.1223], ["C", "2i", 0.2128, 0.232, 0.0949], ["C", "2i", 0.3801, 0.6627, 0.2223], ["C", "2i", 0.4809, 0.2805, 0.697], ["H", "2i", 0.0212, 0.4017, 0.8681], ["H", "2i", 0.0305, 0.4973, 0.7397], ["H", "2i", 0.1565, 0.0508, 0.1145], ["H", "2i", 0.2496, 0.6293, 0.0688], ["O", "2i", 0.2714, 0.4492, 0.086], ["I", "2i", 0.2551, 0.1896, 0.5572], ["Cl", "2i", 0.1473, 0.9295, 0.7046], ["Cl", "2i", 0.2817, 0.6197, 0.607], ["Cl", "2i", 0.3835, 0.1738, 0.976]]}}, "values": {"formation_energy_eV_per_atom": 0.038, "energy_above_hull_meV_per_atom": 406, "cohesive_energy_eV_per_atom": 4.79, "band_gap_eV": 3.55, "gap_is_direct": false, "least_direct_gap_eV": 3.6, "density_g_per_cm3": 2.26, "volume_Å3_per_atom": 14.72, "magnetic_order": "none", "formation_energy_with_spin_orbit_eV_per_atom": 0.039, "band_gap_with_spin_orbit_eV": 3.55, "least_direct_gap_with_spin_orbit_eV": 3.6, "covalent_groups_of_non_metals_per_formula_unit": {"C9H4Cl3IO": 1}, "dimensions_of_bonding": 0, "is_polar": false, "nearest_neighbours_Å": {"C–H": 1.08, "C–C": 1.21, "C–O": 1.35, "C–Cl": 1.72, "C–I": 1.98}, "neighbours": {"C1 and C4": "1 H at 1.08 Å and 2 C at 1.38 to 1.39 Å (C–C–C 120 to 121°)", "C2, C3 and C7": "2 C at 1.38 to 1.40 Å (119 to 121° apart) and 1 Cl at 1.72 to 1.73 Å", "C5": "1 O at 1.35 Å and 2 C at 1.39 and 1.40 Å", "C6": "2 H at 1.09 Å (108° apart), 1 O at 1.44 Å and 1 C at 1.45 Å (O–C–C 113°)", "C8": "2 C at 1.21 and 1.45 Å (179° apart)", "C9": "1 C at 1.21 Å and 1 I at 1.98 Å (C–C–I 176°)", "H1, H2, H3 and H4": "1 C at 1.08 to 1.09 Å", "O": "2 C at 1.35 and 1.44 Å (118° apart)", "I": "1 C at 1.98 Å", "Cl1, Cl2 and Cl3": "1 C at 1.72 to 1.73 Å"}, "lowest_mixture_of_other_formulas": [{"formula": "C", "share_of_atoms": 0.491}, {"formula": "HCl", "space_group": "Cmc2_1", "share_of_atoms": 0.222, "formation_energy_eV_per_atom": -0.632, "structure_is_from": "the Materials Project"}, {"formula": "(H3O)Cl", "space_group": "R3m", "share_of_atoms": 0.185, "formation_energy_eV_per_atom": -0.969, "structure_is_from": "the Materials Project"}, {"formula": "I3Cl", "space_group": "Pmmn", "share_of_atoms": 0.074, "formation_energy_eV_per_atom": -0.137, "structure_is_by_analogy": true}, {"formula": "CO2", "space_group": "Pa-3", "share_of_atoms": 0.028, "formation_energy_eV_per_atom": -1.384, "structure_is_from": "the Materials Project"}], "energy_above_that_mixture_meV_per_atom": 406}, "measured": ["Measured at an unlisted temperature: a = 4.266 Å, b = 10.494 Å, c = 13.381 Å, α = 108.23°, β = 93.89° and γ = 90.29° (Baldrighi et al., CrystEngComm, 2014; COD 7214514). The relaxed volume is 6.6% smaller. In the measured cell, the relaxed fractional coordinates put every atom but H within 0.11 Å of its measured place, and every H within 0.23 Å. A measured place of H is often rough, above all where it was found with X-rays, which hardly see H and put it too near the atom that it is bonded to. One C atom's nearest C in the measured crystal lies at 1.17 Å, and in the relaxed one those two lie 1.21 Å apart. Either the calculation or the measurement may be at fault, since published coordinates are often much less sure than the cell.", "Measured: volume 15.76 Å³/atom (296 K, diffraction)."], "notes_on_the_results": {"notes": ["Its volume ends 7% smaller than in the measured structure from which it began. The calculation leaves out thermal and zero-point expansion.", "The strongest bonds, judged by their lengths, form separate C₉H₄OICl₃ groups, and the shortest contact between those is H–Cl at 2.67 Å. Between atoms other than H it is C–O at 3.09 Å.", "No moments survive from a start with parallel spins.", "The band gap is indirect, from the zone-boundary point k = (0.5, 0, −0.5) to the zone-boundary point k = (0.5, 0, 0). At their nearest, the two edges' k-points lie 0.25 Å⁻¹ apart. The least direct gap lies at a point near k = (0.5, 0.04, −0.15). Here k is in the reciprocal axes of the conventional cell."]}, "run_times": {"relaxation_and_ground_state": ["The learned potential PET-MAD, first guess at the structure, which DFT may not use (36 atoms): 31 s on 4 vCPUs (AMD EPYC).", "r²SCAN+rVV10 single point, 2 runs (36 atoms): 7 s (16 k-points) and 12 s (20 k-points, spin-polarised) on 16 vCPUs (AMD EPYC).", "r²SCAN+rVV10 relaxation, 3 runs (36 atoms): from 8 s (20 k-points, 2 steps) to 29 s (20 k-points, 12 steps) on 16 vCPUs (AMD EPYC), summing to 60 s.", "r²SCAN+rVV10 single point with band energies, 3 runs (36 atoms, 20 k-points): from 13 s (bands at 30 k-points) to 21 s (bands at 99 k-points) on 16 vCPUs (AMD EPYC), summing to 50 s.", "r²SCAN+rVV10+SOC single point with band energies (36 atoms, 16 k-points, bands at 14 k-points): 17 s on 16 vCPUs (AMD EPYC).", "Together these used 41 vCPU-minutes."]}}